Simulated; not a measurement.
{"fragment": "CHCHCCHC", "formula": "C5H3", "face": "HfSi(210)", "about": "Part of a network of reactions for the thermal atomic layer deposition of HfSi on itself. The slab was cut from the crystal at rev-vdW-DF2's lattice (a = 6.878, b = 3.778, c = 5.234 Å), and is 6.0 Å thick, with its lowest 42% of atoms held and Si outermost. In rev-vdW-DF2 it had the lowest surface energy of 39 endings of 9 low-index faces that aren't polar, each in its smallest cell, at chemical potentials midway between those of the film's equilibria with its two neighbouring solids. In rev-vdW-DF2's tests of this slab with Cl, CO and an adatom, a finer k-mesh than the energies' moved an energy of adsorption by up to 0.004 eV (0.2%), a wider cell (where the site was the same) by 0.009 eV (0.5%), and more held layers by 0.07 eV (4.1%), where the percentages are of those energies' mean size.", "method": "Plane-wave PAW DFT. rev-vdW-DF2 made the structures and vibrations, from starts that learned potentials proposed, and r²SCAN+rVV10, optB88-vdW and RPBE are single points on those structures. optB88-vdW is close kin to rev-vdW-DF2, so their agreement shows little, and RPBE has no dispersion, so it binds large fragments too weakly. A star marks what is adsorbed. Each fragment is alone in its cell on a clean face, where a film that grows is crowded and rough. Energies are electronic, with no zero-point energy unless they say so. The slab is Hf24Si24, with its lowest 20 atoms held, in a cell of 1.07 nm² by 22.5 Å, with a dipole correction. Its k-mesh is 2×2 shifted for structures and 3×3 for energies, which are extrapolated from a Gaussian smearing of 0.2 eV. Each energy had a search for lower electronic states. rev-vdW-DF2's also tested for a magnet, and the other methods have spin only where it found one. Free molecules and solids were relaxed in rev-vdW-DF2 too, in cells and meshes of their own, and each method has one cutoff for them and the slab. Atoms count as bonded within 1.22 times the sum of their covalent radii plus 0.1 Å, and hollows of different stacking aren't told apart. Wavenumbers are with the slab held still, so by the reduced mass the stretch of a bond to one of its atoms is too low, by up to about half where that atom is much the lighter.", "search": "The learned potential PET-MAD relaxed 112 starts, which were made by docking it at random sites. It then tried 96 changes to the lowest. Another learned potential relaxed 144 more starts. DFT relaxed 5 of the proposed structures.", "known_errors": ["Against 9 binding energies of H, O and small molecules on Ru, Rh and Ir, derived from measurements, the mean absolute error was 0.33 eV (29% of the mean size) in rev-vdW-DF2, 0.49 (43%) in r²SCAN+rVV10, 0.33 (29%) in optB88-vdW and 0.29 (25%) in RPBE. In rev-vdW-DF2, all of them were too strong. RPBE's error is mostly that of NH₃ and two alkanes, which it binds too weakly or not at all. In rev-vdW-DF2, 7 differences between them of over 0.2 eV (0.61 on average) were 25% off, and 100% had the right sign. So rev-vdW-DF2 missed our pass mark (0.2 eV and 25%, with differences under 50% off and 85% right in sign). Trends between faces are barely tested. No measured case had a halogen, a precursor or a large ligand, or was on Mo or a compound.", "A random 75 early fragments were searched again, about three times as hard and from another seed. In rev-vdW-DF2 that found a state over 0.1 eV lower (3% of a mean formation energy) in 6 of them, by at most 0.8 eV. The larger ones among them had had about 50 to 65 starts on PET-MAD, where later ones have 112."], "first_starts_that_became_something_else_on_PET-MAD": {"cyclo[C(CHCH)CCH]*": 6, "cyclo[CCHCCHCH]*": 4, "cyclo[C(CHC)CHCH]*": 3, "[CH][CH]1[C]2[CH][C]21*": 1}, "formation_energy_eV": {"reaction": "5 CH4(g) → CHCHCCHC* + 8.5 H2(g)", "rev-vdW-DF2": 5.45, "r²SCAN+rVV10": 6.22, "optB88-vdW": 5.48, "RPBE": 7.21, "range": "1.76 eV, 29% of their mean size (0.77 eV without RPBE)", "signs": "agree"}, "in_rev-vdW-DF2": {"bonded": "C to 2 Hf and 1 Si (×2); C to 1 Hf (×2); C to 2 Hf", "bonds_to_the_slab_Å": {"C1–Si(s)": [1.96], "C1–Hf(s)": [2.15, 2.29], "C2–Hf(s)": [2.46], "C4–Hf(s)": [2.36, 2.43], "C5–Hf(s)": [2.44], "C7–Si(s)": [1.88], "C7–Hf(s)": [2.43, 2.79]}, "own_bonds_Å": {"C1–C2": 1.43, "C2–H3": 1.1, "C2–C4": 1.41, "C4–C5": 1.42, "C5–H6": 1.1, "C5–C7": 1.43, "C7–H8": 1.1}, "bader_charge_e": -2.94, "bader_charges_e": {"C1": -1.31, "C2": -0.07, "H3": 0.04, "C4": -0.54, "C5": -0.13, "H6": 0.05, "C7": -1.02, "H8": 0.04}, "work_function_eV": {"clean": 4.4, "with_it": 4.11}, "d_band_centre_of_the_bonded_atoms_when_clean_eV": 1.42, "largest_move_of_a_slab_atom_Å": 0.27, "wavenumbers_cm-1": "190 220 280 326 354 407 438 441 493 594 673 691 805 822 950 1057 1169 1177 1203 1298 1414 2957 2987 3021", "poses_and_their_eV_above_it_on_the_structures_mesh": [["C to 2 Hf and 1 Si (×2); C to 1 Hf (×2); C to 2 Hf", 0.0], ["C to 2 Hf and 1 Si; C to 1 Hf (×2); C to 2 Hf; C to 1 Hf and 1 Si", 0.16], ["C to 2 Hf and 1 Si; C to 1 Hf (×2); C to 2 Hf; C to 1 Hf and 1 Si", 0.21], ["C to 2 Hf and 1 Si; C to 1 Hf (×2); C to 2 Hf (×2)", 0.32], ["C to 2 Hf and 1 Si (×2); C to 1 Hf (×2); C to 2 Hf", 0.46]], "structure_Å": "C1 0.00 0.00 0.80; C2 -0.38 1.13 1.60; H3 0.21 1.39 2.48; C4 -1.34 2.08 1.17; C5 -1.95 3.17 1.83; H6 -2.46 3.05 2.79; C7 -1.85 4.45 1.19; H8 -2.20 5.35 1.72; Hf(s) -0.11 1.64 -0.79; Hf(s) -0.70 -1.63 -0.41; Si(s) 1.75 -0.57 0.14; Hf(s) -3.01 2.96 -0.35; Hf(s) -2.46 6.24 -0.86; Si(s) -0.49 4.23 -0.08"}, "run_times": ["a search for a fragment's poses with the learned potential PET-MAD (56 atoms): 348 s on 16 vCPUs (AMD EPYC).", "relaxations with a learned potential, and not DFT (56 atoms): 22 s on one shared H100.", "rev-vdW-DF2 relaxation of a slab, 6 runs (48 to 56 atoms): 54 to 318 s each on 16 vCPUs (AMD EPYC, Intel Xeon).", "rev-vdW-DF2 single point on a slab, with a search for lower electronic states, 3 runs (48 to 56 atoms): 25 to 437 s each on 16 vCPUs (Intel Xeon).", "r²SCAN+rVV10 single point on a slab, with a search for lower electronic states, 2 runs (48 to 56 atoms): 90 to 199 s each on 16 vCPUs (AMD EPYC).", "optB88-vdW single point on a slab, with a search for lower electronic states, 2 runs (48 to 56 atoms): 50 to 53 s each on 16 vCPUs (AMD EPYC).", "RPBE single point on a slab, with a search for lower electronic states, 2 runs (48 to 56 atoms): 24 to 67 s each on 16 vCPUs (AMD EPYC, Intel Xeon).", "rev-vdW-DF2 force constants of an adsorbate by finite differences in the DFT code, 2 runs (56 atoms): 278 to 523 s each on 16 vCPUs (AMD EPYC)."]}